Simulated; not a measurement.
{"material": "amorphous SiO₂/largely crystalline HfO₂ with an oxide layer of Nd, at 3.6×10¹⁴ cations/cm²", "family": "thinner and thicker dipole layers between amorphous silica and largely crystalline hafnia", "design": {"dopant": "Nd", "codopant": null, "share": 50, "cations": 4}, "added_cations_1e14_per_cm2": {"Nd": 3.63}, "method": "Learned potentials made this structure. NEP89 quenched the two films, and PET-MAD relaxed them, and then, with every mass set to 25 u, melted the middle of the stack at 5000 K, held it at 3200 K for 4.5 ps, cooled it to 1400 K in 9 ps and then to 100 K, and relaxed it. r²SCAN in our DFT code at 500 eV (PAW, Γ point, dipole correction) then relaxed it for up to 12 steps, towards 0.12 eV/Å. Atoms tagged 0 stayed where the potentials put them, and those tagged 2 moved as one body. The undoped stacks' and crystalline oxides' values were calculated beforehand in our DFT code, with the same PAW files. A threshold shift is the vacuum step of a blank, which is the same stack with a layer of HfO₂, less this stack's. The learned potential is poor for open 4f shells, so it melted La in place of Nd, and only the DFT relaxation tells the two apart. There Nd is trivalent, with its 4f electrons held in the core, so their levels are left out of the gap. The blank's layer has as many cations as this one. What HSE06 adds to the blank is taken from a blank with eight. No cell was tested for whether bonds still join the silica to the hafnia.", "check_against_measurements": "At this dose the method failed its check. With La, Al and Y, mean shifts from the blank were 0.165 V off, where predicting no shift gives 0.166, though the three came out in the measured order. From the stack with no layer, which wasn't the check's zero, they were 0.05 V off. The measured values were interpolated or scaled from other doses, and the other elements and quantities are unchecked at this one. No measured shift was compared for Nd.", "limits": "There is no silicon channel, gate metal or fixed charge, and the layer was put at the interface by hand. The potentials have no explicit long-range electrostatics. PET-MAD's energies favour large dipoles more than r²SCAN's do, so it probably exaggerates differences between layers. The slab's free faces can set its gap. The melt's height is fixed by an assumed volume for each oxide, which the added thickness mostly repeats.", "note": "This is one small glass. Its step scatters from glass to glass by 0.6 to 1.2 V, depending on the layer, so only the mean of many is a prediction. A state's shares are as our DFT code divides it among the atoms, and another division would give other shares.", "caution": "Some of these results are doubtful; see the notes after them.", "zero_of_the_shifts": "The blank only adds HfO₂ to HfO₂, which should shift nothing, yet its vacuum step lies 0.21 ± 0.05 V from that of the stack with no layer, for an unknown cause. So the zero of these shifts is unsure by about that much, and those from the blank were mostly more negative than the measured ones.", "threshold_shift_of_all_cells_V": {"mean": -0.3, "standard_error": 0.073, "cells": 127, "mean_from_the_stack_with_no_layer": -0.086}, "r2SCAN": {"vacuum_step_hafnia_less_silica_eV": -1.387, "slab_gap_eV": 4.311, "highest_filled_state_shares": {"Si": 0.01, "O": 0.95, "Hf": 0.03, "Nd": 0.01}, "lowest_empty_state_shares": {"Si": 0.0, "O": 0.39, "Hf": 0.61, "Nd": 0.0}, "threshold_shift_V": -0.437, "largest_force_left_eV_per_angstrom": 0.053, "dopants": {"Nd": {"effective_coordination_number": 5.62, "oxygen_bond_angstrom": 2.401, "share_of_its_oxygens_on_Si": 0.47, "share_of_its_oxygens_on_Hf": 0.63}}, "Si_O_Si_bridges": 42, "oxygens_on_one_Si": 12, "O_O_bonds": 0}, "structure_from_the_learned_potentials": {"cell_angstrom": [10.5, 10.5, 28.0], "elements": "Si O Si O O O O O O Si O O Si O O O Si O O O Si O O O Si O O O O O Si O Si Si Si Si Si Si O O O O O Si Si O O O Si O O Si O Si Si O O Si O Si O O O O Si O O O O O Si O O Hf O O O O O O O O Hf Hf O Hf O O Hf O O O O O O O O O Hf Hf Hf Hf Hf Hf Hf O Hf O O O O O Hf Hf Hf Hf O O O Hf O O O Hf O O O Hf O O O O O Hf Hf O O O O Hf O Hf O O Nd O O O Nd O Nd O Nd O", "tags": "0010100110000100011111110000010100001110001101101101011001100100011011102112212211121121212121122212121112211112112122112222112222121221121212211111111111", "positions_angstrom": [[4.132, 8.754, 5.959], [2.688, 8.373, 5.257], [1.65, 0.459, 11.943], [7.721, 10.191, 6.32], [0.151, 8.466, 15.05], [3.812, 10.216, 6.567], [1.936, 1.716, 6.078], [4.218, 2.763, 10.28], [4.135, 0.022, 10.273], [5.612, 3.394, 6.671], [0.353, 2.418, 8.167], [10.269, 0.332, 6.674], [8.254, 7.881, 8.495], [9.45, 2.712, 10.358], [8.756, 3.938, 7.93], [3.432, 5.638, 8.377], [9.342, 2.672, 8.761], [2.167, 1.575, 10.904], [1.583, 6.267, 12.515], [6.655, 2.371, 10.751], [3.37, 9.166, 10.809], [5.74, 4.873, 10.502], [7.482, 1.404, 14.575], [1.45, 6.107, 9.941], [0.407, 1.832, 6.629], [3.043, 1.366, 8.347], [9.001, 9.326, 8.477], [4.945, 4.82, 6.248], [0.233, 7.231, 5.579], [1.79, 9.555, 11.112], [9.237, 6.753, 6.017], [3.445, 7.934, 9.805], [8.638, 3.799, 6.303], [2.546, 6.866, 9.002], [3.883, 5.871, 6.822], [1.753, 7.31, 6.105], [0.799, 5.534, 11.331], [5.425, 4.143, 14.646], [4.088, 8.871, 12.209], [9.83, 2.774, 5.802], [2.514, 5.866, 5.927], [5.71, 3.415, 8.275], [0.844, 3.906, 11.637], [3.699, 9.499, 13.679], [7.04, 8.724, 6.101], [9.197, 6.221, 14.537], [2.534, 0.189, 13.305], [8.46, 1.379, 8.283], [5.705, 3.348, 9.91], [0.201, 1.145, 12.265], [4.424, 7.41, 6.847], [8.536, 6.922, 11.528], [5.634, 8.903, 5.297], [5.781, 5.442, 12.024], [10.191, 2.751, 11.795], [9.16, 6.843, 7.64], [8.917, 5.226, 5.59], [3.409, 1.449, 9.889], [8.098, 7.501, 10.058], [3.354, 1.25, 6.778], [6.888, 8.104, 7.623], [9.694, 5.82, 11.268], [7.098, 3.296, 6.006], [4.581, 2.198, 6.267], [8.854, 0.055, 7.433], [5.035, 10.126, 14.285], [8.131, 8.78, 14.781], [1.863, 7.658, 7.724], [7.174, 6.291, 12.166], [4.462, 6.176, 12.555], [9.296, 7.772, 14.271], [8.114, 7.74, 5.354], [9.098, 1.609, 22.688], [6.54, 1.752, 16.438], [7.885, 1.633, 19.138], [6.289, 1.607, 22.739], [9.099, 5.111, 22.686], [7.958, 8.67, 19.115], [1.359, 3.358, 20.927], [3.854, 8.608, 22.69], [5.25, 5.235, 18.968], [8.222, 5.074, 18.994], [1.271, 8.403, 16.803], [10.393, 10.356, 22.315], [5.192, 0.468, 17.23], [4.027, 3.522, 18.655], [3.849, 1.614, 22.684], [2.698, 5.13, 18.985], [7.726, 1.608, 21.216], [5.249, 2.545, 14.938], [3.89, 6.857, 20.73], [2.193, 10.304, 17.07], [9.105, 8.61, 22.689], [5.345, 6.65, 16.909], [2.738, 6.985, 16.949], [3.846, 5.111, 22.69], [6.288, 5.107, 22.74], [3.884, 3.365, 20.73], [2.933, 6.29, 13.942], [5.143, 6.858, 22.315], [6.635, 5.191, 17.413], [2.478, 5.109, 21.214], [9.166, 3.172, 18.608], [9.155, 7.079, 18.552], [4.101, 6.949, 18.542], [6.609, 3.358, 20.926], [10.396, 6.858, 22.311], [0.243, 3.791, 17.49], [5.658, 3.228, 17.573], [10.41, 1.411, 18.509], [8.125, 3.182, 16.92], [9.135, 3.357, 20.732], [1.712, 5.152, 17.02], [1.422, 1.781, 17.225], [7.726, 5.108, 21.215], [3.785, 10.217, 18.532], [9.138, 10.357, 20.731], [1.039, 5.109, 22.737], [3.071, 8.253, 14.534], [8.934, 10.41, 18.582], [1.039, 1.607, 22.743], [6.295, 8.61, 22.741], [6.612, 10.357, 20.923], [5.138, 3.358, 22.313], [1.441, 5.306, 15.094], [5.11, 8.688, 18.489], [6.614, 6.86, 20.929], [5.146, 10.356, 22.314], [1.362, 10.359, 20.927], [3.889, 10.355, 20.732], [0.306, 6.569, 17.534], [9.139, 6.86, 20.729], [0.355, 1.743, 15.601], [2.481, 8.609, 21.215], [2.475, 1.609, 21.216], [2.956, 1.638, 19.022], [2.775, 3.324, 17.043], [1.365, 6.86, 20.921], [7.91, 6.809, 17.102], [10.389, 3.357, 22.316], [4.081, 4.95, 14.909], [7.73, 8.608, 21.216], [1.046, 8.607, 22.738], [2.615, 8.56, 19.056], [6.021, 1.577, 12.847], [7.966, 0.167, 16.857], [9.233, 2.981, 13.055], [9.197, 7.997, 12.597], [9.449, 0.36, 14.535], [5.864, 4.09, 13.028], [6.356, 8.712, 16.352], [10.259, 8.955, 18.006], [9.448, 4.145, 15.029], [6.722, 4.72, 15.411]]}, "structure_after_r2SCAN": {"cell_angstrom": [10.5, 10.5, 28.0], "elements": "Si O Si O O O O O O Si O O Si O O O Si O O O Si O O O Si O O O O O Si O Si Si Si Si Si Si O O O O O Si Si O O O Si O O Si O Si Si O O Si O Si O O O O Si O O O O O Si O O Hf O O O O O O O O Hf Hf O Hf O O Hf O O O O O O O O O Hf Hf Hf Hf Hf Hf Hf O Hf O O O O O Hf Hf Hf Hf O O O Hf O O O Hf O O O Hf O O O O O Hf Hf O O O O Hf O Hf O O Nd O O O Nd O Nd O Nd O", "tags": "0010100110000100011111110000010100001110001101101101011001100100011011102112212211121121212121122212121112211112112122112222112222121221121212211111111111", "positions_angstrom": [[4.132, 8.754, 5.959], [2.688, 8.373, 5.257], [1.467, 0.701, 11.812], [7.721, 10.191, 6.32], [-0.016, 9.143, 14.745], [3.812, 10.216, 6.567], [1.936, 1.716, 6.078], [4.206, 2.798, 10.314], [3.948, 0.093, 10.438], [5.612, 3.394, 6.671], [0.353, 2.418, 8.167], [10.269, 0.332, 6.674], [8.254, 7.881, 8.495], [9.404, 2.874, 10.34], [8.756, 3.938, 7.93], [3.432, 5.638, 8.377], [9.342, 2.672, 8.761], [1.968, 1.757, 10.712], [1.49, 6.608, 12.308], [6.628, 2.491, 10.797], [3.107, 9.241, 10.864], [5.72, 4.984, 10.357], [7.209, 1.795, 14.371], [1.368, 6.094, 9.824], [0.407, 1.832, 6.629], [3.043, 1.366, 8.347], [9.001, 9.326, 8.477], [4.945, 4.82, 6.248], [0.233, 7.231, 5.579], [1.547, 9.735, 11.091], [9.237, 6.753, 6.017], [3.288, 8.013, 9.866], [8.638, 3.799, 6.303], [2.546, 6.866, 9.002], [3.883, 5.871, 6.822], [1.753, 7.31, 6.105], [0.71, 5.699, 11.253], [5.259, 4.615, 14.487], [3.641, 8.874, 12.353], [9.83, 2.774, 5.802], [2.514, 5.866, 5.927], [5.71, 3.415, 8.275], [0.791, 4.101, 11.674], [3.437, 9.888, 13.659], [7.04, 8.724, 6.101], [9.099, 6.79, 14.511], [2.458, 0.614, 13.121], [8.46, 1.379, 8.283], [5.693, 3.416, 9.901], [0.05, 1.374, 12.218], [4.424, 7.41, 6.847], [8.445, 7.072, 11.506], [5.634, 8.903, 5.297], [5.68, 5.657, 11.832], [10.091, 2.984, 11.791], [9.16, 6.843, 7.64], [8.917, 5.226, 5.59], [3.332, 1.533, 9.892], [7.998, 7.521, 10.015], [3.354, 1.25, 6.778], [6.888, 8.104, 7.623], [9.605, 5.951, 11.297], [7.098, 3.296, 6.006], [4.581, 2.198, 6.267], [8.854, 0.055, 7.433], [4.841, 10.443, 14.144], [7.986, 9.377, 14.441], [1.863, 7.658, 7.724], [7.071, 6.46, 12.122], [4.347, 6.446, 12.206], [9.161, 8.312, 14.08], [8.114, 7.74, 5.354], [9.138, 2.338, 22.38], [6.592, 2.429, 16.256], [7.915, 2.346, 18.804], [6.329, 2.336, 22.43], [9.139, 5.84, 22.378], [8.014, 9.414, 18.833], [1.399, 4.087, 20.618], [3.895, 9.337, 22.381], [5.266, 5.981, 18.621], [8.258, 5.787, 18.631], [1.292, 9.042, 16.404], [10.434, 11.085, 22.007], [5.276, 1.108, 16.99], [4.078, 4.216, 18.364], [3.89, 2.343, 22.376], [2.723, 5.813, 18.723], [7.767, 2.338, 20.907], [5.056, 3.06, 14.904], [3.93, 7.586, 20.421], [2.238, 10.972, 16.768], [9.145, 9.339, 22.38], [5.314, 7.409, 16.541], [2.73, 7.636, 16.758], [3.886, 5.84, 22.382], [6.328, 5.836, 22.431], [3.924, 4.094, 20.421], [2.898, 6.845, 13.632], [5.184, 7.587, 22.007], [6.617, 5.983, 17.059], [2.518, 5.838, 20.905], [9.178, 3.885, 18.268], [9.17, 7.814, 18.228], [4.12, 7.678, 18.253], [6.65, 4.088, 20.617], [10.436, 7.587, 22.002], [0.269, 4.486, 17.163], [5.778, 3.917, 17.416], [10.473, 2.139, 18.236], [8.283, 3.778, 16.502], [9.176, 4.086, 20.423], [1.748, 5.834, 16.794], [1.474, 2.44, 16.926], [7.766, 5.838, 20.906], [3.808, 10.913, 18.25], [9.178, 11.086, 20.423], [1.08, 5.838, 22.428], [2.67, 8.804, 14.588], [9.034, 11.115, 18.302], [1.079, 2.336, 22.434], [6.336, 9.339, 22.432], [6.653, 11.086, 20.615], [5.179, 4.088, 22.005], [1.419, 5.909, 14.853], [5.14, 9.385, 18.234], [6.654, 7.589, 20.62], [5.186, 11.086, 22.005], [1.403, 11.088, 20.618], [3.929, 11.084, 20.424], [0.3, 7.268, 17.2], [9.179, 7.589, 20.42], [0.387, 2.354, 15.336], [2.522, 9.338, 20.907], [2.515, 2.338, 20.908], [3.002, 2.338, 18.728], [2.816, 4.012, 16.775], [1.405, 7.589, 20.613], [7.846, 7.633, 16.847], [10.43, 4.086, 22.007], [3.98, 5.548, 14.683], [7.771, 9.338, 20.908], [1.086, 9.336, 22.43], [2.652, 9.283, 18.789], [5.666, 1.925, 12.836], [8.054, 0.828, 16.575], [9.186, 3.263, 13.07], [9.078, 8.275, 12.4], [9.284, 0.964, 14.428], [5.642, 4.366, 12.883], [6.349, 9.47, 16.107], [10.283, 9.669, 17.629], [9.735, 4.707, 14.802], [6.562, 5.244, 15.181]]}, "notes_on_the_results": {"known_limit": "Where our DFT code holds a lanthanide's 4f shell in the core, it uses pslibrary's PAW files with an added f projector. That projector was set by agreement with VASP, so a repeat in VASP isn't wholly independent. "}, "run_times": ["melt and quench of 2 cells with the learned potential PET-MAD, 64 runs (154 atoms): 2,499 to 5,071 s each on 4 vCPUs (AMD EPYC, Intel Xeon).", "r²SCAN relaxation in our DFT code, 127 runs (154 atoms): 107 to 627 s each on 16 vCPUs (AMD EPYC, Intel Xeon).", "HSE06 single point in our DFT code, 4 runs (154 atoms): 523 to 857 s each on 16 vCPUs (AMD EPYC, Intel Xeon)."]}